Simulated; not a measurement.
{"formula": "AgCuCdGeSe4", "space_group": "I-4", "property": "point defect", "of": {"defect": "interstitial H"}, "method": {"name": "HSE06 supercell at one k-point, with the atoms held where r²SCAN+rVV10 left them after a search in PBEsol, and corrected for its size", "program": "VASP 6.6.1, with our DFT code for the band gap and the permittivities, and pydefect 0.10.1 for the correction", "known_error": "Hydrogen's levels were 0.09 eV from measured ones on average in eight semiconductors."}, "notes": ["Charges from +1 to −1 were calculated, in a supercell of 48 atoms whose images lie 10.9 Å apart. There, at one mean-value k-point, away from Γ, VASP relaxed eleven defect structures with PBEsol, and then, with r²SCAN+rVV10, the best at each charge that the defect held. A relaxation stops, often at its first step in the second functional, once it is predicted to gain under 4 meV more in the first or 8 meV in the second, and that gain is counted. One that runs out of steps may have up to 50 meV left. The size correction (after Kumagai and Oba) uses a static permittivity of 11.8 to 12.9 by axis, from our DFT code's perturbation theory with r²SCAN. That functional gives this crystal a direct gap of only 0.16 eV, so the permittivity is a rough one, from a coarse k-mesh that avoids the points of high symmetry.", "A shallow level's depth isn't the hybrid's own, since the model takes its mass and permittivity from the study in r²SCAN.", "The remaining notes are on the crystal's structure and ground state.", "r²SCAN+rVV10 puts Cu's and Ag's filled d levels too high, so such a compound's gap is typically 0.6 to 1.1 eV too narrow, and can close."], "caution": "Some of these results are doubtful; see the notes after them.", "structure": {"cell": {"a": 5.863, "c": 11.303}, "sites": [["Ag", "2a", 0, 0, 0], ["Cu", "2b", 0, 0, 0.5], ["Cd", "2c", 0, 0.5, 0.25], ["Ge", "2d", 0, 0.5, 0.75], ["Se", "8g", 0.2134, 0.2544, 0.6222]], "relaxed_in": "r²SCAN+rVV10", "starting_structure": "a calculated one from the Open Quantum Materials Database"}, "values": {"host_band_gap_eV": 0.81, "stable_charges": [1, 0], "transition_levels": [{"charges": "+1/0", "above_valence_band_eV": 0.81, "below_conduction_band_eV": 0.0, "kind": "shallow donor"}]}, "ground_state": {"method": "r²SCAN+rVV10", "program": "our DFT code", "energy_above_hull_meV_per_atom": 13, "magnetic_order": "none"}, "notes_on_the_results": {"notes": ["VASP then ran HSE06 on three of the defect's structures and on the perfect cell, with the atoms held. Those are the states that were stable in r²SCAN or might become so, and the hybrid hasn't tested any other charge. The valence-band top is the perfect cell's highest level, moved by r²SCAN's step from its k-point to the true top, and the gap of 0.8 eV is HSE06's by our DFT code.", "As the Fermi level rises through the gap, the defect's charge goes from +1 to 0. (+1/0) is shallow: no deeper state of its electron was found, and a hydrogen-like model with a calculated band mass of 0.081 free-electron masses binds it by under 0.01 eV. No negative state was found to be stable in the gap (though the crossing (+1/−1) lies only 0.16 eV inside the conduction band).", "Counting from the valence-band top, the study from r²SCAN+rVV10's energies, in the same gap, has (+1/0) shallow, under 0.01 eV from the conduction-band bottom by a hydrogen-like model.", "At a charge of +1, it has 1 Se at 1.55 Å.", "Only its likeliest places were calculated, so a lower one may have been missed. With so narrow a gap in r²SCAN the bands are far from parabolic, so the band mass is rough, and so is a shallow level's depth. Only the nearest neighbours are listed, so longer bonds may be left out."]}, "run_times": {"this_property": ["Our DFT code, r²SCAN single point, 2 runs (8 atoms): 11 s (4×4×4 k-mesh) and 22 s (200 k-points) on 4 vCPUs (AMD EPYC).", "Our DFT code, r²SCAN single point with band energies, 3 runs (8 atoms): from 16 s (128 k-points, bands at 3 k-points) to 35 s (128 k-points, bands at 97 k-points) on 4 vCPUs (AMD EPYC), summing to 67 s.", "Our DFT code, HSE06 single point with band energies, 2 runs (8 atoms, 75 k-points): 71 s (bands at 3 k-points) and 2.5 min (bands at 1 k-point) on 16 vCPUs.", "Our DFT code, HSE06 single point (8 atoms, 75 k-points): 42 s on 16 vCPUs (AMD EPYC).", "Our DFT code, r²SCAN DFPT permittivity and Born charges with their ground state (8 atoms, 4×4×4 k-mesh): 3.6 min on 16 vCPUs (AMD EPYC).", "Our DFT code, r²SCAN DFPT Γ-point phonons with their ground state (8 atoms, 4×4×4 k-mesh): 11 min on 16 vCPUs (AMD EPYC).", "pydefect, finite-size charge corrections, 13 runs: 2 to 3 s each on 4 vCPUs (AMD EPYC), summing to 32 s.", "Its runs, timed or not, include those on the perfect crystal, and the semilocal search for the defect's structures."]}}